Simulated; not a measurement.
{"formula": "SrNb6O16", "space_group": "Amm2", "property": "Seebeck coefficient against doping and temperature", "of": {"carriers": "electrons"}, "method": {"name": "Boltzmann equation at a constant relaxation time, on HSE06's bands with spin–orbit coupling, as our own script fitted them to its levels and r²SCAN's", "program": "The DFT code and BoltzTraP2 26.3.1", "known_error": "In our only tests with gaps over 1 eV in r²SCAN, on three oxides and TiCoSb, whose gaps reach 2.2 eV, it fell short of all 14 measured coefficients, typically by a third. Our checks add no k-points between the lines that a note describes, so a value can occasionally be off by several times what they show, above all where many bands cross near an edge, as in a supercell."}, "notes": ["Each mass is that of one parabolic band with as many electrons and the same conductivity or Seebeck coefficient.", "While one sign of carrier conducts, the coefficient depends on how the relaxation time changes with energy, and not on its length. The second set of values has scattering in proportion to the density of states, which in doped crystals missed measurements by more, nearly always falling short, and sometimes had the wrong sign.", "The highest power factor is sought among the dopings of 10¹⁷ to 10²¹ per cm³ that give the coefficient the carriers' own sign, and leave the Fermi level within 0.5 eV of the gap.", "Doping only moves the Fermi level in the static crystal's bands, which is crude at 10²¹ per cm³. Phonon drag and polarons are left out, and whether the crystal can be so doped or so heated isn't calculated.", "The remaining notes are on the crystal's structure and ground state.", "The gap in r²SCAN is typically 20 to 30% too narrow, by our tests."], "caution": "Some of these results are doubtful; see the notes after them.", "structure": {"cell": {"a": 3.862, "b": 10.36, "c": 14.839}, "sites": [["Sr", "2a", 0, 0, -0.0004], ["Nb", "2b", 0.5, 0, 0.1915], ["Nb", "2b", 0.5, 0, 0.4052], ["Nb", "4e", 0.5, 0.1817, 0.8369], ["Nb", "4e", 0.5, 0.1869, 0.5837], ["O", "2a", 0, 0, 0.1748], ["O", "2a", 0, 0, 0.396], ["O", "2b", 0.5, 0, 0.5417], ["O", "2b", 0.5, 0, 0.8864], ["O", "4d", 0, 0.1716, 0.8601], ["O", "4d", 0, 0.1861, 0.5863], ["O", "4e", 0.5, 0.1242, 0.288], ["O", "4e", 0.5, 0.1277, 0.0845], ["O", "4e", 0.5, 0.1483, 0.7145], ["O", "4e", 0.5, 0.1926, 0.4452]], "relaxed_in": "r²SCAN", "starting_structure": "a calculated one from the Materials Project"}, "values": {"net_doping_per_cm3": [1e+18, 1e+19, 1e+20, 1e+21], "seebeck_coefficient_microvolt_per_K": {"300 K": [-553, -359, -189, -36], "600 K": [-648, -451, -256, -78], "900 K": [-692, -494, -297, -113]}, "seebeck_coefficient_with_scattering_by_density_of_states_microvolt_per_K": {"300 K": [-443, -251, -112, -11], "600 K": [-590, -394, -214, -46], "900 K": [-649, -451, -259, -76]}, "seebeck_coefficient_by_axis_microvolt_per_K": {"a": {"300 K": [-569, -376, -202, -34], "600 K": [-656, -458, -262, -77], "900 K": [-695, -497, -299, -112]}, "b": {"300 K": [-483, -288, -110, -69], "600 K": [-581, -384, -194, -95], "900 K": [-649, -451, -260, -117]}, "c": {"300 K": [-485, -290, -111, -69], "600 K": [-581, -384, -194, -108], "900 K": [-656, -458, -268, -140]}}, "conductivity_over_relaxation_time_1e18_per_ohm_m_s": {"300 K": [0.036, 0.36, 3.3, 27], "600 K": [0.031, 0.31, 3.0, 27], "900 K": [0.029, 0.29, 2.8, 26]}, "conductivity_over_relaxation_time_by_axis_1e18_per_ohm_m_s": {"a": {"300 K": [0.088, 0.88, 8.5, 78], "600 K": [0.082, 0.82, 8.1, 75], "900 K": [0.079, 0.79, 7.8, 72]}, "b": {"300 K": [0.011, 0.1, 0.72, 2.3], "600 K": [0.0051, 0.05, 0.42, 2.5], "900 K": [0.0037, 0.036, 0.33, 2.5]}, "c": {"300 K": [0.01, 0.096, 0.67, 2.0], "600 K": [0.0047, 0.046, 0.39, 2.3], "900 K": [0.0034, 0.034, 0.32, 2.5]}}, "fermi_level_above_the_conduction_band_bottom_eV": {"300 K": [-0.09, -0.03, 0.04, 0.22], "600 K": [-0.25, -0.13, 0.0, 0.21], "900 K": [-0.43, -0.25, -0.07, 0.2]}, "conductivity_mass_in_electron_masses": {"300 K": [0.78, 0.79, 0.86, 1.0], "600 K": [0.92, 0.92, 0.94, 1.1], "900 K": [0.99, 0.99, 1.0, 1.1]}, "seebeck_mass_in_electron_masses": {"300 K": [1.6, 1.6, 1.9, 1.2], "600 K": [1.7, 1.7, 1.7, 1.4], "900 K": [1.6, 1.5, 1.5, 1.4]}, "highest_power_factor_over_relaxation_time_1e10_W_per_m_K2_s": {"300 K": 13, "600 K": 24, "900 K": 36}, "doping_at_that_power_factor_per_cm3": {"300 K": 2e+20, "600 K": 3e+20, "900 K": 5e+20}, "seebeck_coefficient_at_that_power_factor_microvolt_per_K": {"300 K": -150, "600 K": -171, "900 K": -166}, "gap_of_these_bands_eV": 3.13}, "ground_state": {"method": "r²SCAN", "program": "dft", "energy_above_hull_meV_per_atom": 19, "magnetic_order": "none"}, "notes_on_the_results": {"notes": ["The bands are r²SCAN's, corrected by a fit to HSE06's own levels at 39 k-points. Near the edges the fit misses a point that is left out of it by about 6 meV, on average.", "The bands have a gap of 3.13 eV, against a gap of 2.19 eV in r²SCAN with spin–orbit coupling.", "Within 0.3 eV of their bottom, the conduction bands have minima at the zone-boundary point k = (0, 0, 1) (one valley), at the zone-boundary point k = (0, 0.5, 0.5) (2 valleys, 0.05 eV higher), at Γ (one valley, 0.07 eV higher) and at a point near k = (0, 0.23, 0.02) (2 valleys, 0.16 eV higher). Here k is in the reciprocal axes of the conventional cell. Valleys with a barrier of under 15 meV between them count as one. Where two bands cross, the interpolation can make the crossing look like a valley.", "The sums count the calculated bands' states within 1.2 eV of the band edges, with BoltzTraP2's limit on the Fermi function's argument (fd._FD_XMAX) set to 60. For the second set, our script finds the mean squared velocity at each energy in bins of 0.005 meV, on up to eight randomly shifted k-meshes.", "BoltzTraP2 interpolated the bands from 955 k-points that symmetry leaves distinct, and misses further points near the edges by about 1 meV. The crystal's lattice planes lie up to 8.5 Å apart, so each k-point near a band edge was put on a line of 16 across the zone, at right angles to those planes. As a check, the sums were repeated with lines of half as many, with other random shifts. That changes the given tables of Seebeck coefficients and conductivities by 1% or less, with a coefficient's size taken as at least 86 μV/K and at most 500.", "The values without an axis are for grains of all orientations side by side. It can conduct under 5% as well along b and along c as it does at best, so the coefficient there is of little use."]}, "run_times": {"this_property": ["r²SCAN+SOC single point with band energies, 16 runs (23 atoms, 40 k-points): from 27 s (bands at 10 k-points) to 4.0 min (bands at 75 k-points) on 16 vCPUs, summing to 31 min.", "Gaussian-process model of a hybrid's correction to the bands, 3 runs: 2 s each on 4 vCPUs (AMD EPYC), summing to 6 s.", "HSE06+SOC single point with band energies, 4 runs (23 atoms, 20 k-points, light settings): from 2.3 min (bands at 6 k-points) to 3.2 min (bands at 9 k-points) on 32 vCPUs (AMD EPYC), summing to 11 min.", "BoltzTraP2, band interpolation and Boltzmann transport, 2 runs (23 atoms, 36 bands): 39 s (445 irreducible k-points) and 51 s (955 irreducible k-points) on 4 vCPUs (AMD EPYC).", "BoltzTraP2, band interpolation and search for valleys (23 atoms, 36 bands, 287 irreducible k-points): 4 s on 4 vCPUs (AMD EPYC).", "Together these used 14 vCPU-hours."]}}